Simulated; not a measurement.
{"formula": "La3CuSiS7", "space_group": "P6_3", "property": "point defect", "of": {"defect": "Cu on La's site"}, "method": {"name": "HSE06 supercell at one k-point, with the atoms held where r²SCAN left them after a search in PBEsol, and corrected for its size, with a higher spin's energy counted from its closed shell's by a second code", "program": "VASP 6.6.1, with our DFT code for the band gap and the permittivities, our DFT code for the energy of a higher spin against its closed shell, and pydefect 0.10.1 for the correction", "known_error": "This sort of defect wasn't checked systematically, but donors' levels deeper than 0.1 eV were 0.3 eV from measured ones on average, and anion vacancies' 0.5 eV; it binds localised holes less deeply than our study in r²SCAN, by up to 2 eV in the widest gaps. None of those checks against measurement had a state whose energy was counted from its closed shell's by a second code, as one is here."}, "notes": ["Charges from 0 to −4 were calculated, in a supercell of 48 atoms whose images lie 10.4 Å apart. There, at one mean-value k-point, away from Γ, VASP relaxed 17 defect structures with PBEsol, and then, with r²SCAN, the best at each charge that the defect held. A relaxation stops, often at its first step in the second functional, once it is predicted to gain under 4 meV more in the first or 8 meV in the second, and that gain is counted. One that runs out of steps may have up to 50 meV left. The size correction (after Kumagai and Oba) uses a static permittivity of 14.1 to 15.8 by axis.", "VASP then ran HSE06 on four of the defect's structures and on the perfect cell, with the atoms held. Those are the states that were stable in r²SCAN or might become so, with any other spin that lay lowest in PBEsol but that neither of the two could hold, and the hybrid hasn't tested any other charge. The valence-band top is the perfect cell's highest level, moved by r²SCAN's step from its k-point to the true top, and the gap of 2.7 eV is HSE06's by our DFT code.", "The remaining notes are on the crystal's structure and ground state.", "r²SCAN puts Cu's and Ag's filled d levels too high, so such a compound's gap is typically 0.6 to 1.1 eV too narrow, and can close."], "caution": "Some of these results are doubtful; see the notes after them.", "structure": {"cell": {"a": 10.358, "c": 5.851}, "sites": [["La", "6c", 0.1233, 0.3568, 0], ["Cu", "2a", 0, 0, 0.0223], ["Si", "2b", "1/3", "2/3", 0.4138], ["S", "2b", "1/3", "2/3", 0.7732], ["S", "6c", 0.0843, 0.2466, 0.5135], ["S", "6c", 0.1161, 0.5899, 0.2752]], "relaxed_in": "r²SCAN", "starting_structure": "a calculated one from the Materials Project"}, "values": {"host_band_gap_eV": 2.67, "stable_charges": [0, -1, -2], "further_charges_may_be_stable": true, "transition_levels": [{"charges": "0/-1", "above_valence_band_eV": 0.8, "below_conduction_band_eV": 1.87}, {"charges": "-1/-2", "above_valence_band_eV": 0.86, "below_conduction_band_eV": 1.82}]}, "ground_state": {"method": "r²SCAN", "program": "our DFT code", "energy_above_hull_meV_per_atom": 0, "magnetic_order": "none"}, "notes_on_the_results": {"notes": ["As the Fermi level rises through the gap, the defect's charge goes from 0 to −1, then −2. (0/−1) lies 0.80 eV above the valence-band top and 1.87 eV below the conduction-band bottom. (−1/−2) lies 0.86 eV above the valence-band top and 1.82 eV below the conduction-band bottom. No positive state was found to be stable in the gap.", "At a charge of −2, it has 3 S at 2.19 to 2.31 Å and 1 Cu at 2.37 Å, where La had 8 S at 2.88 to 3.17 Å and 1 Cu at 3.25 Å (of which 5 S are now 3.50 to 4.87 Å away), and lies 1.7 Å off the site. At a charge of −1, with one unpaired electron and 55% of the atoms' spin on two Cu, it has 3 S at 2.25 to 2.30 Å and 1 Cu at 2.36 Å, where La had 8 S at 2.88 to 3.17 Å and 1 Cu at 3.25 Å (of which 5 S are now 3.41 to 4.69 Å away), and lies 1.5 Å off the site. At a charge of 0, with two unpaired electrons and 47% of the atoms' spin on two Cu, it has 4 S at 2.38 to 2.49 Å and 1 Cu at 3.44 Å, where La had 8 S at 2.88 to 3.17 Å and 1 Cu at 3.25 Å (of which 4 S are now 3.72 to 4.12 Å away), and lies 1.3 Å off the site.", "Where a closed shell's last filled and first empty orbitals lay close in energy and were at least partly localised, our DFT code relaxed it in r²SCAN both without spin and as a triplet. For the charge of 0, where they lay 0.28 eV apart, the triplet was then relaxed in VASP too, and there it lies 0.03 eV higher than the closed shell. So the spin at 0 is unsure in r²SCAN. Our DFT code then ran HSE06 on both spins, each held at its own structure in r²SCAN. The higher spin's energy is VASP's for the closed shell plus our DFT code's difference, and its atoms' spins are our DFT code's, by Hirshfeld's partition. In HSE06 the triplet at 0 is 0.34 eV lower than the closed shell, and takes its place. At the closed shell's structure instead, the triplet lies 0.12 eV lower than the closed shell. No state with opposed spins and no net moment was sought.", "With self-interaction taken out, the study in r²SCAN traps a hole 1.03 eV from the valence-band top, at a charge of −1. Methods can differ by half an eV or more on such a carrier, even on one structure.", "Where Cu has a partly filled d or f shell, its levels are less sure, since its structures and spins come from semilocal functionals, and a hybrid too can misplace such a shell. Much of the conduction-band bottom lies on La, whose 4f levels r²SCAN misplaces, so the defect's levels are less sure than usual. No run was made at a positive charge, since the search stops where PBEsol shows no level of the defect's own for more holes, so such a state isn't ruled out.", "Each charge's spin was chosen at a k-point that splits degenerate levels, and in PBEsol unless another came close there or a triplet was run as above, so a higher one may be the true one. Only the nearest neighbours are listed, so longer bonds may be left out.", "The charge −1 is stable by only 0.03 eV, which is within this method's error, so it may not be stable at all. HSE06 often makes so wide a gap too narrow, by a few tenths of an eV or, in the widest, by over 2 eV, so levels may lie further from one edge or both than is given, and one just inside the true gap may be missed."]}, "run_times": {"this_property": ["Our DFT code, r²SCAN single point (24 atoms, 36 k-points): 25 s on 4 vCPUs (AMD EPYC).", "Our DFT code, HSE06 single point with band energies (24 atoms, 36 k-points, bands at 2 k-points): 3.6 min on 32 vCPUs (AMD EPYC).", "Our DFT code, r²SCAN single point with band energies (24 atoms, 45 k-points, bands at 4 k-points): 33 s on 4 vCPUs (AMD EPYC).", "Our DFT code, r²SCAN DFPT Γ-point phonons, permittivity and Born charges with their ground state (24 atoms, 45 k-points, further k-points of its own for the field's response): 2.7 min on 16 vCPUs (AMD EPYC).", "pydefect, finite-size charge corrections, 24 runs: 1 to 4 s each on 4 vCPUs, summing to 57 s.", "Our DFT code, r²SCAN relaxation of a supercell's atoms, to compare its spins, 2 runs (48 atoms, 1 k-point): 51 s (2 steps) and 3.1 min (spin-polarised, 4 steps) on 4 vCPUs (Intel Xeon).", "Our DFT code, HSE06 single point of a supercell, to compare its spins, 3 runs (48 atoms, 1 k-point): from 2.1 min to 7.1 min (spin-polarised) on 4 vCPUs (Intel Xeon), summing to 15 min.", "Its runs, timed or not, include those on the perfect crystal, and the semilocal search for the defect's structures."]}}